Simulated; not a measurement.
{"formula": "Y2HfO5", "space_group": "Pnma", "property": "Bader charges", "method": {"name": "r²SCAN, with Bader's analysis of the density", "program": "our DFT code", "known_error": "In our tests on over 100 crystals, our DFT code's and VASP's mean charges of an element differed by 0.01 e in the median, and by about 0.3 e at most, in perchlorates, where our DFT code's match a calculation with all the electrons."}, "notes": ["Sites are numbered by element in the order of the structure's list, and are given only where an element's atoms differ by 0.05 e or more.", "A Bader charge is not an oxidation state: in a salt it's usually smaller, and in an alloy it also counts how the atoms share the space.", "Our own script averages the atoms' charges, and gives any maximum of the density on a bond between two like atoms of a non-metal or metalloid to those atoms.", "The values leave out spin–orbit coupling.", "The remaining notes are on the crystal's structure and ground state.", "The gap in r²SCAN is typically 20 to 30% too narrow, by our tests."], "structure": {"cell": {"a": 10.605, "b": 3.724, "c": 11.491}, "sites": [["Y", "4c", 0.1281, 0.25, 0.2265], ["Y", "4c", 0.1301, 0.25, 0.5609], ["Hf", "4c", 0.1625, 0.25, 0.8904], ["O", "4c", 0.2347, 0.25, 0.0543], ["O", "4c", 0.2436, 0.25, 0.7332], ["O", "4c", 0.2627, 0.25, 0.392], ["O", "4c", 0.4848, 0.25, 0.6496], ["O", "4c", 0.5001, 0.25, 0.1055]], "relaxed_in": "r²SCAN", "starting_structure": "a calculated one from the Materials Project"}, "values": {"mean_charges_e": {"Y": 2.26, "Hf": 2.6, "O": -1.42}, "charges_of_unlike_sites_e": {"O1": -1.42, "O2": -1.4, "O3": -1.39, "O4": -1.41, "O5": -1.49}, "mean_basin_volumes_Å3": {"Y": 12.6, "Hf": 11.5, "O": 15.3}}, "ground_state": {"method": "r²SCAN", "program": "our DFT code", "energy_above_hull_meV_per_atom": 72, "magnetic_order": "none"}, "notes_on_the_results": {"notes": ["The remaining notes are on the crystal's structure and ground state.", "Another structure of this formula, one from the Materials Project in space group Pnma too but with its atoms arranged differently, lies 40 meV per atom below the crystal."]}, "run_times": {"this_property": ["Our DFT code, r²SCAN single point with Bader charges (32 atoms, 90 k-points): 21 s on 16 vCPUs (AMD EPYC)."]}}